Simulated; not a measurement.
{"formula": "Li2TaO3", "space_group": "C2/m", "property": "band gap under pressure", "method": {"name": "r²SCAN, from cells of slightly less and more volume with the shape and atoms relaxed, at 0 K", "program": "dft", "known_error": "In our tests of r²SCAN on nine mostly stiff crystals without moments, the gap's dE/d ln V was on average 1.0 eV from the measured one and its dE/dP 7 meV per GPa, though a soft crystal's error per GPa can be many times that."}, "notes": ["The slopes leave out spin–orbit coupling, which can change them."], "caution": "Some of these results are doubtful; see the notes after them.", "values": {"gap_slope_with_pressure_meV_per_GPa": -25.3, "gap_slope_with_log_volume_eV": 2.88, "least_direct_gap_slope_with_log_volume_eV": null, "hydrostatic_bulk_modulus_GPa": 114}, "structure": {"cell": {"a": 5.231, "b": 8.78, "c": 5.247, "beta": 108.02}, "sites": [["Li", "2a", 0, 0, 0], ["Li", "2d", 0, 0.5, 0.5], ["Li", "4g", 0, 0.3443, 0], ["Ta", "4h", 0, 0.15, 0.5], ["O", "4i", 0.2545, 0, 0.765], ["O", "8j", 0.2365, 0.1743, 0.274]], "relaxed_in": "r²SCAN", "starting_structure": "a calculated one from the Alexandria database"}, "ground_state": {"method": "r²SCAN", "program": "dft", "energy_above_hull_meV_per_atom": 103, "band_gap_eV": 0.68, "band_gap_with_spin_orbit_eV": 0.68, "magnetic_order": "none"}, "notes_on_the_results": {"notes": ["With 2% less and more volume (steps of 0.02 in ln V), and the shape and atoms relaxed, the pressure changes by +2.39 and −2.16 GPa, which is a bulk modulus of 114 GPa. Each 1% of volume changes a by 0.33%, b by 0.20% and c by 0.54%, and the angles too.", "The r²SCAN gap changes by −59 meV when squeezed and by +56 meV when stretched, so dE/d ln V is 2.88 eV and dE/dP is −25.3 meV per GPa.", "The least direct gap changes by −36 meV when squeezed and by +13 meV when stretched. Those make no single slope. The squeezed side alone gives a dE/d ln V of 1.82 eV and the stretched side 0.66, and neither counts as a result.", "The remaining notes are on the crystal's structure and ground state.", "At its size, the gap in r²SCAN is typically 20 to 40% too narrow, by our tests, and can be under half the real one."]}, "run_times": {"this_property": ["r²SCAN relaxation in a fixed cell, 7 runs (12 atoms, 336 k-points): from 7 s (1 step) to 19 s (6 steps) on 16 vCPUs, summing to 80 s.", "r²SCAN single point with band energies, 3 runs (12 atoms, bands at 78 k-points): from 13 s (216 k-points) to 16 s (192 k-points) on 4 vCPUs (AMD EPYC), summing to 44 s.", "Together these used 24 vCPU-minutes."]}}